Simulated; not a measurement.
{"formula": "CuMnScSe3", "space_group": "P2_1/m", "property": "band gap", "method": {"name": "HSE06, without phonons or spin–orbit coupling", "program": "dft", "known_error": "In our tests on 44 magnetic insulators of 3d metals, HSE06 missed the measured gap, mostly an edge of absorption, by 0.7 eV on average, and was usually too wide."}, "notes": ["Whether the gap is direct is judged in the zone of the magnetic cell, which is twice as large as the crystal's primitive cell and folds its bands.", "HSE06 can hold up moments and open a false gap in a compound that is really a metal, as many with one d electron or a mixed valence are.", "The remaining notes are on the crystal's structure and ground state.", "r²SCAN can choose the wrong magnetic order, or give one to a crystal that really has none."], "values": {"band_gap_eV": 1.16, "gap_type": "direct", "least_direct_gap_eV": 1.16}, "structure": {"cell": {"a": 7.372, "b": 3.735, "c": 8.959, "beta": 101.43}, "sites": [["Cu", "2e", 0.0841, 0.25, 0.0794], ["Mn", "2e", 0.2035, 0.25, 0.7816], ["Sc", "2e", 0.6759, 0.25, 0.6745], ["Se", "2e", 0.069, 0.25, 0.3441], ["Se", "2e", 0.5955, 0.25, 0.3538], ["Se", "2e", 0.7269, 0.25, 0.9834]], "relaxed_in": "r²SCAN", "starting_structure": "a calculated one from the Open Quantum Materials Database"}, "ground_state": {"method": "r²SCAN", "program": "dft", "energy_above_hull_meV_per_atom": 81, "band_gap_eV": 0.48, "magnetic_order": "antiferromagnetic"}, "run_times": {"this_property": ["HSE06 single point with band energies (24 atoms, 18 k-points, bands at 3 k-points, spin-polarised): 45 s on 32 vCPUs (AMD EPYC)."]}}